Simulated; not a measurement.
{"formula": "TiSnO4", "space_group": "I4_1md", "property": "lattice thermal conductivity", "of": {"temperature_K": 600}, "method": {"name": "the phonons' Boltzmann equation with three-phonon, four-phonon and isotope scattering, and wave-like tunnelling between branches, on forces from r²SCAN", "program": "The DFT code, phono3py 4.13 and FourPhonon 1.3, with our own scripts for the force constants", "known_error": "In our tests near 300 K, some in PBEsol, crystals that were too anharmonic for this method or had imaginary modes came out at 0.3 to 4 times the measured value."}, "notes": ["The crystal is taken as perfectly ordered, and any mixing of its elements on one kind of site, as in a solid solution, would usually lower the conductivity, and greatly if their masses differ widely.", "Wavevectors q are in the reciprocal axes of the conventional cell.", "The values leave out spin–orbit coupling.", "The remaining notes are on the crystal's structure and ground state.", "The gap in r²SCAN is typically 20 to 30% too narrow, by our tests."], "caution": "Some of these results are doubtful; see the notes after them.", "values": {"conductivity_W_per_m_K": null}, "structure": {"cell": {"a": 6.618, "c": 6.177}, "sites": [["Ti", "4a", 0, 0, 0], ["Sn", "4a", 0, 0, 0.4978], ["O", "8b", 0, 0.1932, 0.7589], ["O", "8b", 0, 0.1965, 0.2363]], "relaxed_in": "r²SCAN", "starting_structure": "a calculated one from the Alexandria database"}, "ground_state": {"method": "r²SCAN", "program": "dft", "energy_above_hull_meV_per_atom": 49, "magnetic_order": "none"}, "notes_on_the_results": {"notes": ["The conductivity isn't settled, since at 600 K the calculated widths of its phonons are on average 10.2% of their frequencies, and we trust this perturbation theory only up to 8%. The fitted force constants give no imaginary phonon.", "The solution itself came to 3.36 W/(m K), as a mean over directions. That and the figures below may be far off, and count as no values. In our tests, crystals that were too anharmonic mostly came out at 0.4 to 0.9 times their measured conductivities, but CuI at 4 times. The force constants were fitted to the forces in 118 randomly displaced supercells, with Born charges found by perturbation theory with r²SCAN.", "By direction, the solution came to 3.43 W/(m K) in the plane of a and b, and 3.22 along c.", "The heat capacity is 3.38 MJ/(m³ K). In displacements as large as classical thermal motion's, the cubic forces are 19% of the harmonic ones. The strongest bonds set that figure, which says little of a loosely held atom. Over all the modes, most of which carry little heat, the phonons' widths are on average 10.2% of their frequencies. Four-phonon collisions make 22% of the scattering of those that carry the heat.", "Half of the heat is carried by phonons below 73 cm⁻¹, and nine tenths below 260, in a spectrum that reaches 783. Half is carried by free paths of over 9.6 nm, in modes that hold 0.48% of the heat capacity. Half is carried by phonons that are faster than 3.7 km/s, and half by those that live longer than 1.7 ps. These medians follow whichever modes still carry the heat, so more scattering can raise them.", "By frequency, in steps of 50 cm⁻¹ from zero, the shares of the heat are 29, 31, 14, 10, 5, 3 and 3%, with 5% above 350. By branch, counted from the lowest at each wavevector, the first 6 carry 31, 21, 13, 5, 8 and 4%, and the other 30 together 19%.", "These are the 8 modes with the largest shares of the heat on this mesh of 686 wavevectors, each with its number of equivalent wavevectors, its frequency, speed and lifetime, and their joint share: branch 2 at q = (1/7, 0, 0), ×4, 31 cm⁻¹, 4.2 km/s, 37 ps, 9.1%; branch 1 at q = (1/7, 0, 0), ×4, 20 cm⁻¹, 2.7 km/s, 87 ps, 9.0%; branch 1 at q = (1/7, 1/7, 0), ×4, 43 cm⁻¹, 4.1 km/s, 21 ps, 4.2%; branch 3 at q = (0, 0, 1/7), ×2, 69 cm⁻¹, 8.7 km/s, 6.6 ps, 3.9%; branch 2 at q = (1/7, 0, 1/7), ×8, 51 cm⁻¹, 4.6 km/s, 5.7 ps, 3.0%; branch 1 at q = (1/7, 0, 1/7), ×8, 37 cm⁻¹, 3.4 km/s, 8.8 ps, 2.6%; branch 1 at q = (1/7, 1/7, 1/7), ×8, 50 cm⁻¹, 3.8 km/s, 7.9 ps, 2.5%; branch 3 at q = (1/7, 0, 1/7), ×8, 87 cm⁻¹, 7.1 km/s, 1.9 ps, 2.4%. The modes nearest Γ also stand for the longer waves that the mesh misses, so their shares, and those of the lowest frequencies, depend on the mesh. The four-phonon rates are sampled at random, so the lifetime and share of a mode that is scattered mostly that way can be far off.", "It would be 22% higher without four-phonon scattering, the same with one isotope of each element, and 1% higher by relaxation times. Tunnelling between modes gives 33% of it, or 1.1 W/(m K), which is left out of the shares of the heat above. Our own correction for the longest sound waves, which phono3py's mesh samples poorly, gives 11% of the conductivity. In grains of 100 nm, whose walls scatter every phonon, it is 2.82 W/(m K), or 84% as much. Of the heat in those grains, tunnelling aside, half is carried below 104 cm⁻¹ and nine tenths below 298, and the lowest three branches carry 54%. With the bulk crystal's tunnelling, the conductivity within such a grain is 2.78 W/(m K) along a, 2.78 along b and 2.89 along c. Tunnelling isn't calculated again for the mean values without four-phonon scattering, with one isotope of each element and in grains, but is held at 1.1 W/(m K).", "By the fitted force constants, the lowest optical mode at Γ is 92 cm⁻¹, moving the atoms mostly perpendicular to c, with 51% of its kinetic energy on Ti, 39% on Sn and 10% on O; and the lowest mode of the waves that double the cell, at q = (1/2, 0, 1/2), is 67 cm⁻¹, moving the atoms mostly perpendicular to c, with 78% of its kinetic energy on Ti and 19% on Sn.", "At 600 K its phonons are strongly damped. Heat then also shifts their frequencies, which is left out, and can change the value by a third or more.", "A separate calculation of its harmonic spectrum, by frozen waves, found no imaginary mode at its own wavevectors.", "The remaining notes are on the crystal's structure and ground state.", "Another structure of this formula, one from the Materials Project in space group Cmmm, lies 24 meV per atom below the crystal."]}, "run_times": {"this_property": ["Drawing of randomly displaced supercells: 1 s on 4 vCPUs (AMD EPYC).", "r²SCAN single point, 50 runs: from 7 s (48 atoms, 12 k-points) to 14 s (60 atoms, 12 k-points) on 16 vCPUs (AMD EPYC), summing to 8.5 min.", "r²SCAN single point, 72 runs: from 11 s (48 atoms, 4 k-points) to 23 s (48 atoms, 2×2×2 k-mesh) on 4 vCPUs (AMD EPYC), summing to 20 min.", "r²SCAN DFPT permittivity and Born charges with their ground state (12 atoms, 5×5×5 k-mesh, further k-points of its own for the field's response): 9 s on 16 vCPUs (AMD EPYC).", "phono3py and FourPhonon, phonon Boltzmann transport with three-phonon scattering and randomly sampled four-phonon processes, after a fit of force constants to given forces (12 atoms, 686 three-phonon q-points): 3.8 min on 16 vCPUs (AMD EPYC).", "Together these used 4.7 vCPU-hours."]}}